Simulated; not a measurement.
{"reaction": "LaFCl2 → LaCl2 + F", "what": "Loss of F from dichlorofluorolanthanum as a radical, in the gas", "about": "Each species is calculated as one uncharged molecule in vacuum, in its lowest form found, whatever its form in a real solid, liquid or vapour. Molecules are chosen to fill series, and some have never been made.", "series": ["Loss of F from MFCl2 as a radical, in the gas", "Loss of X from LaCl2X as a radical, in the gas", "Loss of F from LaFZ2 as a radical, in the gas"], "method": {"program": "The DFT code, in Gaussian basis sets, with all electrons and scalar relativity (X2C).", "structures": "Shapes, conformers and spins were searched with the learned potential OrbMol-v2. The lowest few of each spin were then relaxed in PBE0-D3(BJ), which also gave the harmonic vibrations. That used x2c-TZVPPall on C and H, and the energies' basis on other atoms.", "energies": "Single points on those structures, each with a search for lower electronic states, in x2c-TZVPPall (quadruple zeta from K on) with added diffuse functions, and with no counterpoise correction. Open shells are unrestricted, and so is a singlet where that lowers it. Each species has the spin that is lowest in ωB97M-V, which is the main method. ωB97M(2) is a double hybrid. Its second-order term can fail badly for a partly filled d shell, above all in the first row.", "CCSD(T)": "On restricted Hartree–Fock orbitals, in x2c-TZVPPall, plus MP2's change on going to x2c-QZVPPall with added diffuse functions. Hf to Hg instead have cc-pwCVTZ-PP and cc-pwCVQZ-PP, with core potentials. The valence is correlated, with any shells just under it, and the rest is frozen. It isn't extrapolated to a complete basis.", "thermal_terms": "An ideal gas at 1 bar, of rigid rotors with PBE0-D3(BJ)'s unscaled harmonic vibrations. The entropy of modes under about 100 cm⁻¹ is damped by Grimme's formula. Only one conformer counts, so entropies and free energies of floppy molecules are rough. All the methods share these terms, and the spin–orbit shift.", "charges_and_bond_orders": "Intrinsic charges and spin populations come from the DFT code's own form of intrinsic atomic orbitals, and bond orders are Wiberg–Mayer indices in similar orbitals.", "spin_orbit_coupling": "Its shift is that of self-consistent two-component PBE0, in a triple-zeta basis with spin–orbit core potentials on heavy atoms. A light degenerate radical has its first-order lowering instead, and a free F, Cl or Br atom has its hydride's shift plus that lowering (an atom's from the DFT code's built-in PBE atom)."}, "check_against_measurements": "This reaction counts as unchecked, as the check had too few cases like it. On 30 measured transition metals' bond enthalpies (nearly all to F, Cl or methyl, and none of them to Zr or Hf), ωB97M-V is off by a mean of 18 kJ/mol (4.8%), and passes the marks that were set beforehand.", "check_of_the_search": "Of 139 random reactions that were searched again, with 2.5 times the effort and other random starts, 0 of 263 species and 2 of 32 saddles came out over 4 kJ/mol lower. The largest fall in a barrier was 41 kJ/mol (13%). The reaction enthalpies moved by a mean of 0.1 kJ/mol (0.04%). That leaves out 1 whose repeat hadn't ended.", "products_less_reactants": {"enthalpy_at_298_K_kJ_per_mol": {"ωB97M-V": 672.8, "PBE0-D3(BJ)": 649.5, "r²SCAN-D4": 661.5, "ωB97M(2)": 658.3, "CCSD(T)": 654.5}, "agreement": "The 5 values agree on its sign. They span 23 kJ/mol, or 3% of ωB97M-V's.", "its_parts_kJ_per_mol": {"ωB97M-V electronic energy": 676.7, "spin–orbit shift": -1.7, "PBE0-D3(BJ) zero-point energy": -4.0, "heating to 298 K": 1.8}, "PBE0-D3(BJ)_entropy_at_298_K_J_per_mol_K": 120, "ωB97M-V_Gibbs_energy_at_1_bar_kJ_per_mol": {"298 K": 637, "500 K": 611, "700 K": 585}, "D3(BJ)_dispersion's_part_of_PBE0's_value_kJ_per_mol": -0.5}, "the_broken_bond_in_PBE0-D3(BJ)": {"ligand": "F", "distances_Å": {"La–F": 2.066}, "bond_order": 0.93, "relaxed_force_constant_N_per_m": 272, "ligand's_intrinsic_charge_e": -0.47, "ligand's_Bader_charge_e": -0.73, "electronic_energy_to_part_the_unrelaxed_fragments_kJ_per_mol": 654, "their_relaxation_afterwards_kJ_per_mol": {"the rest": -3, "the ligand": 0}}, "ceilings_on_the_rate": {"method": "A rough ceiling, as no path was searched: the equilibrium constant, times the rate at which the two products would rejoin if every collision of hard spheres 5 Å across did so, and at most kT/h. A barrier to rejoining, a change of spin or the need to line up makes the real rate lower, perhaps by powers of ten. It's the forward rate alone, in the high-pressure limit, so a small molecule at a reactor's pressure can be far slower, and a surface far faster. The rates aren't checked against measurements, and an error of 10 kJ/mol changes one 8-fold at 300 °C. The methods share their entropies, whose error can be tenfold too, and isn't in the spread.", "200 °C": {"log10_of_the_rate_per_s": {"ωB97M-V": -57.9, "PBE0-D3(BJ)": -55.3, "r²SCAN-D4": -56.6, "ωB97M(2)": -56.3, "CCSD(T)": -55.9}, "spread_across_methods_in_powers_of_ten": 2.6, "in_ωB97M-V": {"set_by": "the products' parting", "ΔH_kJ_per_mol": 673, "log10_of_the_prefactor_of_exp(−ΔH/RT)_per_s": 16.4}}, "300 °C": {"log10_of_the_rate_per_s": {"ωB97M-V": -44.9, "PBE0-D3(BJ)": -42.8, "r²SCAN-D4": -43.9, "ωB97M(2)": -43.6, "CCSD(T)": -43.2}, "spread_across_methods_in_powers_of_ten": 2.1, "in_ωB97M-V": {"set_by": "the products' parting", "ΔH_kJ_per_mol": 673, "log10_of_the_prefactor_of_exp(−ΔH/RT)_per_s": 16.4}}, "400 °C": {"log10_of_the_rate_per_s": {"ωB97M-V": -35.8, "PBE0-D3(BJ)": -34.0, "r²SCAN-D4": -34.9, "ωB97M(2)": -34.7, "CCSD(T)": -34.4}, "spread_across_methods_in_powers_of_ten": 1.8, "in_ωB97M-V": {"set_by": "the products' parting", "ΔH_kJ_per_mol": 672, "log10_of_the_prefactor_of_exp(−ΔH/RT)_per_s": 16.4}}}, "species": [{"species": "LaFCl2", "name": "dichlorofluorolanthanum", "formula": "Cl2FLa", "spin": "singlet", "starts_relaxed": {"by the learned potential": 16, "by DFT, until clearly higher": 3}, "in_PBE0-D3(BJ)": {"bonds_to_the_centre": [{"ligand": "F", "count": 1, "distances_Å": {"La–F": 2.066}, "bond_order": 0.93, "relaxed_force_constant_N_per_m": 272, "ligand's_intrinsic_charge_e": -0.47}, {"ligand": "Cl", "count": 2, "distances_Å": {"La–Cl": 2.594}, "bond_order": 0.97, "relaxed_force_constant_N_per_m": 153, "ligand's_intrinsic_charge_e": -0.43}], "angles_degrees": {"Cl–La–Cl": [120], "Cl–La–F": [117]}, "centre's_charge_e": {"intrinsic": 1.34, "Bader": 2.17}, "dipole_moment_D": 2.84, "highest_filled_level_eV": -8.71, "orbital_gap_eV": 6.37, "zero_point_energy_kJ_per_mol": 8.2, "entropy_at_298_K_J_per_mol_K": 355, "strongest_harmonic_infrared_bands_[cm⁻¹,km/mol]": [[104, 7], [310, 37], [319, 158], [540, 187]], "atoms_Å": "La 0.000 0.000 0.000; F 0.467 0.875 -1.813; Cl 1.967 -0.973 1.383; Cl -2.374 -1.019 0.237"}}, {"species": "LaCl2", "name": "lanthanum dichloride", "formula": "Cl2La", "spin": "doublet", "⟨S²⟩_in_ωB97M-V": 0.751, "starts_relaxed": {"by the learned potential": 8, "by DFT, until clearly higher": 3}, "in_PBE0-D3(BJ)": {"bonds_to_the_centre": [{"ligand": "Cl", "count": 2, "distances_Å": {"La–Cl": 2.543}, "bond_order": 1.11, "relaxed_force_constant_N_per_m": 169, "ligand's_intrinsic_charge_e": -0.36}], "angles_degrees": {"Cl–La–Cl": [116]}, "centre's_charge_e": {"intrinsic": 0.72, "Bader": 1.41}, "centre's_intrinsic_spin_population": 1.02, "dipole_moment_D": 4.86, "highest_filled_level_eV": -4.35, "orbital_gap_eV": 2.19, "zero_point_energy_kJ_per_mol": 4.2, "entropy_at_298_K_J_per_mol_K": 317, "strongest_harmonic_infrared_bands_[cm⁻¹,km/mol]": [[323, 160]], "atoms_Å": "La 0.000 0.000 0.000; Cl -2.368 -0.686 0.623; Cl 1.252 -1.591 -1.539"}}, {"species": "F", "name": "fluorine atom", "formula": "F", "smiles": "[F]", "spin": "doublet", "⟨S²⟩_in_ωB97M-V": 0.752}], "run_times": ["search over shapes, conformers and spins, with the learned potential OrbMol-v2, 2 runs (3 to 4 atoms): 11 to 16 s each on 4 vCPUs (AMD EPYC).", "PBE0-D3(BJ) relaxations and vibrations, in the DFT code, 3 runs (1 to 4 atoms): 4 to 355 s each on 4 vCPUs (AMD EPYC).", "single points in four functionals, with PBE0's charges and bond orders, in the DFT code, 3 runs (1 to 4 atoms): 3 to 116 s each on 4 vCPUs (AMD EPYC).", "PBE0 single points without and with spin–orbit coupling, in the DFT code, 3 runs (2 to 4 atoms): 3 to 23 s each on 4 vCPUs (AMD EPYC).", "CCSD(T) in a triple-zeta basis, and MP2 in a quadruple-zeta one, in the DFT code, 2 runs (3 to 4 atoms): 36 to 99 s each on 8 vCPUs (AMD EPYC).", "CCSD(T) in a triple-zeta basis, and MP2 in a quadruple-zeta one, in the DFT code (1 atoms): 4 s on 4 vCPUs (AMD EPYC).", "PBE0-D3(BJ) single points of the two unrelaxed fragments, in the DFT code (3 atoms): 22 s on 4 vCPUs (AMD EPYC)."]}